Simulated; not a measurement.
{"formula": "WCl4", "space_group": "C2/m", "property": "relaxed structure and ground state", "method": {"name": "optB86b-vdW", "program": "VASP 6.6.1", "in_general": "The crystal is relaxed with density functional theory in VASP, a plane-wave PAW code, using optB86b-vdW, a nonlocal van der Waals functional, with spin. DFT starts from a learned potential's guess (PET-MAD or PET-OMat) where that lies near the starting structure, and from the starting structure too where the guess goes far. A few collinear magnetic orders are tried wherever a moment survives, and the relaxation keeps the starting symmetry unless such an order lowers it. All this is at 0 K, for perfectly ordered crystals, without zero-point energy, spin–orbit coupling or a Hubbard U. VASP gives the energies, forces and stresses, and our own optimiser moves the atoms and the cell, with the stress corrected for the finite cutoff."}, "values": {"volume_Å3_per_atom": 23.07, "density_g_per_cm3": 4.69, "formation_energy_eV_per_atom": -1.062, "band_gap_eV": 0.16, "least_direct_gap_eV": 0.23, "magnetic_order": "none"}, "structure": {"cell": {"a": 11.726, "b": 6.445, "c": 8.147, "beta": 131.45}, "sites": [["W", "4g", 0, 0.2053, 0], ["Cl", "4i", 0.2219, 0, 0.1838], ["Cl", "4i", 0.3147, 0, 0.8462], ["Cl", "8j", 0.0305, 0.2382, 0.3082]], "relaxed_in": "optB86b-vdW", "starting_structure": "a calculated one from the Materials Project", "before_relaxation": {"space_group": "C2/m", "cell": {"a": 12.186, "b": 6.467, "c": 8.289, "beta": 130.82}, "sites": [["W", "4g", 0, 0.2036, 0], ["Cl", "4i", 0.212, 0, 0.1833], ["Cl", "4i", 0.3233, 0, 0.8472], ["Cl", "8j", 0.0216, 0.2383, 0.295]]}}, "notes_on_the_results": {"notes": ["Relaxed WCl₄: space group C2/m, 10 atoms in the primitive cell, 23.07 Å³ per atom, 4.69 g/cm³", "Neighbours: W has 6 Cl (2 at 2.30, 2 at 2.37 and 2 at 2.51 Å) and 1 W at 2.65 Å [WCl₆ octahedron, angles 82 to 112°]. Cl1 has 2 W at 2.37 Å (68° apart). Cl2 has 2 W at 2.51 Å (98° apart). Cl3 has 1 W at 2.30 Å.", "The strongest bonds, judged by their lengths, form chains, and the shortest contact between those is Cl–Cl at 3.48 Å.", "Formation energy: −1.062 eV per atom, from bcc W (space group Im-3m) and Cl₂ molecules.", "Magnetism: no moments. No lower state came from starting with parallel or opposed spins.", "Band gap (optB86b-vdW): 0.16 eV, indirect, from a point near k = (1, 0.2, 0) to the zone-boundary point k = (1, 0, −0.5). The least direct gap is 0.23 eV, at a point near k = (0, 0.75, 0). Here k is in the reciprocal axes of the conventional cell."]}, "run_times": {"this_calculation": ["VASP, optB86b-vdW single point, 4 runs (10 atoms): from 40 s (45 k-points, light settings) to 1.9 min (128 k-points) on 16 vCPUs, summing to 5.3 min.", "The learned potential PET-OMat, finite-difference Hessian to precondition DFT's relaxation, 2 runs (10 atoms): 9 to 13 s each on 4 vCPUs.", "VASP, optB86b-vdW relaxation, 2 runs (10 atoms): 3.5 min (100 k-points, 3 steps) and 5.0 min (45 k-points, 6 steps) on 16 vCPUs.", "VASP, optB86b-vdW single point with band energies (10 atoms, 100 k-points, bands at 293 k-points): 3.2 min on 16 vCPUs (Intel Xeon).", "Together these used 4.6 vCPU-hours."]}}